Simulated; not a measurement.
{"formula": "Y2PoSe2", "space_group": "Immm", "property": "Bader charges", "method": {"name": "r²SCAN+rVV10, with Bader's analysis of the density", "program": "our DFT code", "known_error": "In our tests on over 100 crystals, our DFT code's and VASP's mean charges of an element differed by 0.01 e in the median, and by about 0.3 e at most, in perchlorates, where our DFT code's match a calculation with all the electrons."}, "notes": ["A Bader charge is not an oxidation state: in a salt it's usually smaller, and in an alloy it also counts how the atoms share the space.", "Our own script averages the atoms' charges, and gives any maximum of the density on a bond between two like atoms of a non-metal or metalloid to those atoms.", "The values leave out spin–orbit coupling.", "The remaining notes are on the crystal's structure and ground state.", "Nearly all the compounds of Po from which the hull is built are copies of like elements' compounds, so a missing competing phase is likelier than usual.", "Without spin–orbit coupling, the gap in r²SCAN+rVV10 of a compound of Pb, Bi or Po can be far wider than the real one, as it is in PbTe and Bi₂Te₃.", "With spin–orbit coupling a gap in r²SCAN+rVV10 is usually too narrow, so it needn't be nearer the real one than the gap without."], "structure": {"cell": {"a": 4.273, "b": 5.625, "c": 13.566}, "sites": [["Y", "4i", 0, 0, 0.168], ["Po", "2b", 0, 0.5, 0.5], ["Se", "4j", 0.5, 0, 0.3072]], "relaxed_in": "r²SCAN+rVV10", "starting_structure": "a guess, made by putting other elements into another crystal's structure, with its cell estimated from like compounds, by learned potentials and a fit to DFT's volumes"}, "values": {"mean_charges_e": {"Y": 1.92, "Po": -1.2, "Se": -1.32}, "mean_basin_volumes_Å3": {"Y": 15.8, "Po": 55.1, "Se": 38.0}}, "ground_state": {"method": "r²SCAN+rVV10", "program": "our DFT code", "energy_above_hull_meV_per_atom": 24, "magnetic_order": "none"}, "run_times": {"this_property": ["Our DFT code, r²SCAN+rVV10 single point with Bader charges (5 atoms, 240 k-points): 20 s on 4 vCPUs (Intel Xeon)."]}}